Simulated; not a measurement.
{"material": "amorphous AlScO₃ on In₂AsP", "family": "amorphous insulators on silicon, germanium and other cubic channels", "design": {"channel": "In2AsP", "host": "Al", "guest": "Sc", "share": 0.5, "nitrogen": 0}, "what": "one cell of amorphous AlScO₃", "formula": "Al23Sc23O69", "method": "Quenched from the melt with the learned potential PET-MAD, which also gave the vibrations, and relaxed with its cell in r²SCAN (our DFT code). The gap with vibrations is from one snapshot, so its difference from the gap at rest is noisy. A gap is at Γ. It passes over one filled level for every 20 anions, and up to as many empty ones that are spread over fewer than ten atoms. Our DFT code is version 0.2.0, and VASP is version 6.6.1, in our patched build r10. PET-MAD gives forces in two ways, as the gradient of its energy and by a quicker direct prediction, which needn't agree with it. This cell was quenched with the gradient, and the glasses in the method's own check against measurements with the direct forces. The optical permittivity is from r²SCAN in VASP.", "check_against_measurements": {"summary": "This method failed its check, against internal photoemission from one group on 12 channels and photoemission from seven groups on silicon. Between channels, a change in the insulator's conduction edge over the channel's valence edge was 0.68 eV off (root mean square), where 0.5 was allowed and predicting no change gives 0.70. A change of insulator was 0.69 eV off for electrons, against 0.64, and 0.87 for holes, against 0.92. Without silica, both were about twice as far off as predicting no change. Against internal photoemission, the conduction edges of insulators other than silica lay 0.5 eV too low on silicon, on average, and 0.5 eV too high on germanium. Barriers for holes were 0.7 eV too high on average, and Al₂O₃'s and HfO₂'s on silicon 0.9 to 2.3 eV too high. Nine of the alloy channels weren't compared, SiGe among them. The channel's gap, which the barrier for electrons subtracts, is unchecked, as are the density, the permittivity and the bonds.", "properties": {}}, "caveats": ["By our own rule, a cell is partly crystallised if its cations' strongest Bragg peak is over half a perfect crystal's. Glassy ones have 0.15 to 0.4 of it, and some lie between.", "The hybrid's gaps of these glasses can miss those of real films by about 2 eV either way. Silica's is 9.9 eV against a measured 8.9 (Afanas'ev and Stesmans, 2000)."], "quench_ps": 13.8, "partly_crystallised": false, "density_g_cm3": 3.217, "optical_permittivity_zz": 3.319, "gap_ev": {"r2scan": 4.605, "hse06": 5.734, "dielectric_dependent_pbe0": 6.983, "dielectric_dependent_pbe0_with_vibrations": 6.804}, "cations": {"Al": {"anions_around": 4.391, "median_bond_angstrom": 1.79}, "Sc": {"anions_around": 5.652, "median_bond_angstrom": 2.091}}, "largest_force_left_ev_angstrom": 0.015, "structure_from_learned_potential": {"lattice_angstrom": [[11.244, 0.0, 0.0], [0.0, 11.244, 0.0], [0.0, 0.0, 11.244]], "sites_fractional": [["O", 0.4013, 0.0501, 0.5876], ["Al", 0.8962, 0.9042, 0.7954], ["O", 0.5154, 0.9286, 0.7859], ["O", 0.6001, 0.7011, 0.0593], ["Al", 0.2109, 0.5538, 0.899], ["O", 0.1952, 0.1178, 0.9507], ["Sc", 0.5038, 0.8677, 0.0926], ["Sc", 0.8992, 0.1825, 0.9188], ["Sc", 0.8861, 0.1896, 0.2511], ["O", 0.2829, 0.5438, 0.5099], ["O", 0.1199, 0.0236, 0.6016], ["Al", 0.7259, 0.4165, 0.3908], ["O", 0.3739, 0.8158, 0.4242], ["Sc", 0.0819, 0.0211, 0.0634], ["O", 0.0852, 0.9517, 0.2353], ["Sc", 0.4074, 0.0694, 0.7559], ["Al", 0.4423, 0.39, 0.0263], ["Sc", 0.4427, 0.9832, 0.4253], ["O", 0.8742, 0.4417, 0.4527], ["Sc", 0.5456, 0.3186, 0.5541], ["O", 0.3755, 0.7394, 0.145], ["O", 0.4368, 0.6167, 0.3401], ["O", 0.8925, 0.7666, 0.8804], ["O", 0.6074, 0.6896, 0.8092], ["O", 0.6421, 0.9656, 0.4497], ["Sc", 0.6409, 0.5862, 0.6635], ["O", 0.3638, 0.3133, 0.5518], ["O", 0.3668, 0.9657, 0.0314], ["Sc", 0.7181, 0.7716, 0.9303], ["O", 0.9223, 0.7883, 0.1396], ["O", 0.8348, 0.577, 0.0362], ["Sc", 0.7934, 0.6624, 0.1971], ["O", 0.0938, 0.5703, 0.0047], ["O", 0.7569, 0.483, 0.756], ["O", 0.9288, 0.8771, 0.4468], ["O", 0.1954, 0.4199, 0.8089], ["O", 0.6953, 0.5322, 0.2855], ["Al", 0.2501, 0.3945, 0.4647], ["Sc", 0.3568, 0.1393, 0.0462], ["O", 0.0981, 0.6948, 0.5507], ["O", 0.7301, 0.1608, 0.8181], ["Al", 0.9652, 0.6734, 0.6346], ["Al", 0.3384, 0.7325, 0.2939], ["O", 0.8558, 0.3506, 0.9597], ["Al", 0.1606, 0.0689, 0.2989], ["Al", 0.6729, 0.9342, 0.294], ["Sc", 0.9758, 0.445, 0.0525], ["O", 0.2767, 0.059, 0.3961], ["O", 0.7483, 0.2695, 0.3421], ["O", 0.2166, 0.1398, 0.1697], ["O", 0.4882, 0.5044, 0.1281], ["Al", 0.7941, 0.1642, 0.662], ["O", 0.684, 0.4383, 0.5446], ["O", 0.9383, 0.6259, 0.3007], ["Sc", 0.0556, 0.3577, 0.6893], ["Al", 0.8357, 0.4407, 0.6146], ["O", 0.1818, 0.7127, 0.3172], ["O", 0.7312, 0.7914, 0.3078], ["O", 0.1215, 0.4725, 0.3744], ["O", 0.1409, 0.8574, 0.0071], ["Al", 0.1872, 0.2799, 0.9117], ["Al", 0.97, 0.4802, 0.3413], ["O", 0.8801, 0.0333, 0.6542], ["Al", 0.4456, 0.2764, 0.2987], ["Al", 0.4459, 0.6387, 0.0416], ["O", 0.6818, 0.1846, 0.5575], ["O", 0.2959, 0.3247, 0.3275], ["O", 0.6523, 0.925, 0.0088], ["O", 0.1441, 0.3087, 0.5494], ["Sc", 0.2513, 0.1499, 0.5507], ["O", 0.3586, 0.5282, 0.957], ["Sc", 0.7379, 0.8006, 0.4889], ["O", 0.9623, 0.3788, 0.2198], ["Sc", 0.3663, 0.3702, 0.73], ["Al", 0.9846, 0.9502, 0.5712], ["O", 0.9382, 0.1383, 0.085], ["Sc", 0.146, 0.3041, 0.2236], ["O", 0.8832, 0.2935, 0.6576], ["O", 0.5075, 0.2519, 0.7256], ["O", 0.4832, 0.4892, 0.6589], ["Al", 0.2831, 0.8644, 0.9445], ["O", 0.7628, 0.0604, 0.2855], ["Al", 0.6308, 0.9996, 0.8718], ["Al", 0.4774, 0.7774, 0.7868], ["O", 0.8151, 0.6775, 0.5958], ["Al", 0.1639, 0.6134, 0.4364], ["O", 0.0478, 0.2379, 0.8298], ["Al", 0.5373, 0.5217, 0.2745], ["O", 0.3496, 0.2936, 0.9328], ["O", 0.7428, 0.9133, 0.8051], ["O", 0.1294, 0.3418, 0.0478], ["O", 0.5249, 0.9412, 0.2474], ["Sc", 0.1282, 0.0665, 0.7846], ["O", 0.258, 0.9318, 0.7992], ["O", 0.0507, 0.1811, 0.325], ["Sc", 0.0139, 0.731, 0.999], ["O", 0.5361, 0.3907, 0.3645], ["O", 0.4034, 0.7597, 0.9265], ["O", 0.4447, 0.27, 0.1417], ["O", 0.9942, 0.833, 0.6865], ["Sc", 0.01, 0.8021, 0.2982], ["O", 0.3748, 0.7432, 0.674], ["O", 0.9748, 0.5159, 0.6633], ["Al", 0.6742, 0.135, 0.4057], ["O", 0.5167, 0.1621, 0.3806], ["O", 0.2615, 0.1847, 0.7358], ["Al", 0.5927, 0.2417, 0.8547], ["O", 0.1756, 0.6842, 0.8192], ["O", 0.5939, 0.708, 0.5401], ["O", 0.5827, 0.3715, 0.941], ["Sc", 0.7348, 0.4731, 0.9259], ["O", 0.5238, 0.116, 0.9151], ["Sc", 0.2036, 0.7876, 0.6877], ["Sc", 0.4263, 0.6626, 0.5197], ["O", 0.9786, 0.011, 0.8819]]}, "structure_after_r2scan": {"lattice_angstrom": [[11.132, -0.085, 0.03], [-0.085, 11.218, -0.101], [0.03, -0.101, 11.402]], "sites_fractional": [["O", 0.4007, 0.0511, 0.5839], ["Al", 0.897, 0.9009, 0.7967], ["O", 0.5165, 0.9301, 0.7811], ["O", 0.6016, 0.7052, 0.058], ["Al", 0.213, 0.5559, 0.9006], ["O", 0.1946, 0.1204, 0.95], ["Sc", 0.5013, 0.8722, 0.0911], ["Sc", 0.8984, 0.1792, 0.9203], ["Sc", 0.8856, 0.1903, 0.25], ["O", 0.2872, 0.5446, 0.5067], ["O", 0.1215, 0.0218, 0.6047], ["Al", 0.7212, 0.4173, 0.3914], ["O", 0.3727, 0.8185, 0.4207], ["Sc", 0.0826, 0.0219, 0.0643], ["O", 0.0867, 0.9501, 0.2331], ["Sc", 0.4087, 0.0686, 0.7504], ["Al", 0.444, 0.3923, 0.0268], ["Sc", 0.4425, 0.9866, 0.4227], ["O", 0.8723, 0.4452, 0.4527], ["Sc", 0.5442, 0.3172, 0.5597], ["O", 0.3738, 0.7401, 0.1436], ["O", 0.4392, 0.6205, 0.3359], ["O", 0.8909, 0.7662, 0.8815], ["O", 0.6053, 0.6917, 0.808], ["O", 0.6404, 0.9646, 0.4499], ["Sc", 0.6382, 0.5843, 0.6656], ["O", 0.3631, 0.3119, 0.5524], ["O", 0.3615, 0.9671, 0.0344], ["Sc", 0.7151, 0.7758, 0.9292], ["O", 0.921, 0.7878, 0.141], ["O", 0.8383, 0.5754, 0.0369], ["Sc", 0.7931, 0.6618, 0.1956], ["O", 0.0943, 0.5704, 0.0042], ["O", 0.757, 0.4835, 0.7547], ["O", 0.9316, 0.8718, 0.4499], ["O", 0.1947, 0.4198, 0.813], ["O", 0.6976, 0.5315, 0.2857], ["Al", 0.25, 0.3934, 0.4672], ["Sc", 0.357, 0.1419, 0.0423], ["O", 0.1017, 0.6937, 0.5524], ["O", 0.7276, 0.1591, 0.8164], ["Al", 0.9659, 0.6725, 0.6328], ["Al", 0.3389, 0.7327, 0.2908], ["O", 0.859, 0.3499, 0.958], ["Al", 0.1609, 0.0703, 0.2964], ["Al", 0.6738, 0.9306, 0.2978], ["Sc", 0.9767, 0.4443, 0.0568], ["O", 0.2751, 0.0614, 0.3945], ["O", 0.748, 0.2698, 0.3435], ["O", 0.2155, 0.1403, 0.1682], ["O", 0.4916, 0.5079, 0.1273], ["Al", 0.7928, 0.162, 0.6607], ["O", 0.6821, 0.4381, 0.545], ["O", 0.9405, 0.6233, 0.2954], ["Sc", 0.0532, 0.3581, 0.6926], ["Al", 0.8353, 0.4409, 0.6125], ["O", 0.1821, 0.7096, 0.3185], ["O", 0.7326, 0.7891, 0.3114], ["O", 0.1204, 0.4701, 0.3773], ["O", 0.1369, 0.8584, 0.0039], ["Al", 0.1854, 0.2822, 0.9147], ["Al", 0.9684, 0.4794, 0.3411], ["O", 0.8791, 0.0321, 0.6528], ["Al", 0.4462, 0.2765, 0.2984], ["Al", 0.4476, 0.6407, 0.0423], ["O", 0.6809, 0.1828, 0.5569], ["O", 0.2959, 0.3229, 0.3309], ["O", 0.6483, 0.9302, 0.0041], ["O", 0.1431, 0.3092, 0.5537], ["Sc", 0.2492, 0.1494, 0.5502], ["O", 0.36, 0.5301, 0.9594], ["Sc", 0.7395, 0.7994, 0.4903], ["O", 0.9615, 0.376, 0.2209], ["Sc", 0.3633, 0.3639, 0.7335], ["Al", 0.985, 0.9476, 0.5736], ["O", 0.9379, 0.1382, 0.0846], ["Sc", 0.1472, 0.305, 0.2244], ["O", 0.8809, 0.294, 0.6565], ["O", 0.5069, 0.2469, 0.7264], ["O", 0.4856, 0.4786, 0.6692], ["Al", 0.2808, 0.8653, 0.9424], ["O", 0.7646, 0.0581, 0.2883], ["Al", 0.6309, 0.0024, 0.8689], ["Al", 0.4761, 0.7787, 0.7866], ["O", 0.8153, 0.6768, 0.5954], ["Al", 0.1658, 0.6123, 0.4369], ["O", 0.047, 0.2373, 0.8306], ["Al", 0.5383, 0.5222, 0.2731], ["O", 0.3501, 0.2962, 0.9326], ["O", 0.7435, 0.9129, 0.8058], ["O", 0.1301, 0.3421, 0.0508], ["O", 0.5268, 0.9389, 0.2475], ["Sc", 0.1286, 0.067, 0.7853], ["O", 0.2586, 0.9328, 0.7999], ["O", 0.0505, 0.181, 0.3235], ["Sc", 0.0102, 0.728, 0.9996], ["O", 0.5371, 0.3932, 0.3633], ["O", 0.4043, 0.7638, 0.9265], ["O", 0.4434, 0.2737, 0.142], ["O", 0.9946, 0.8319, 0.6878], ["Sc", 0.0109, 0.8008, 0.2977], ["O", 0.3762, 0.744, 0.672], ["O", 0.9758, 0.5168, 0.6635], ["Al", 0.6751, 0.1356, 0.4056], ["O", 0.5171, 0.1623, 0.377], ["O", 0.2631, 0.1848, 0.735], ["Al", 0.5905, 0.2413, 0.8549], ["O", 0.1799, 0.6853, 0.8222], ["O", 0.5954, 0.7037, 0.54], ["O", 0.5853, 0.3712, 0.9416], ["Sc", 0.7401, 0.4719, 0.9233], ["O", 0.5201, 0.1164, 0.9148], ["Sc", 0.2042, 0.7862, 0.6906], ["Sc", 0.4262, 0.672, 0.5127], ["O", 0.9782, 0.0111, 0.8806]]}, "run_times": ["r²SCAN and HSE06 on the channel's crystal in our DFT code (8 atoms): 118 s on 16 vCPUs (AMD EPYC).", "melt and quench of the insulator on the channel with PET-MAD, 10 runs (265 atoms): 601 to 2,097 s each on 16 vCPUs (AMD EPYC, Intel Xeon).", "r²SCAN relaxation of the stack in our DFT code, 10 runs (265 atoms): 243 to 558 s each on 16 vCPUs (AMD EPYC, Intel Xeon).", "melt, quench and vibrations of the glass with PET-MAD, on its energy's gradient, 6 runs (115 atoms): 4,262 to 4,514 s each on 4 vCPUs (AMD EPYC).", "r²SCAN relaxation of the glass in our DFT code, 6 runs (115 atoms): 136 to 219 s each on 16 vCPUs (AMD EPYC, Intel Xeon).", "levels of the glass in our DFT code, once with HSE06 and twice with dielectric-dependent PBE0, 6 runs (115 atoms): 196 to 731 s each on 16 vCPUs (AMD EPYC, Intel Xeon)."]}